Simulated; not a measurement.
{"formula": "NbRhPt4", "space_group": "Cmmm", "property": "optical response and colour of a metal", "method": {"name": "r²SCAN", "program": "dft", "known_error": "In our tests on 21 metals, its reflectance near 633 nm missed the measured one by 4 percentage points in the median, but by 19 to 28 in copper, TiN and AuAl₂, and in an earlier test by 38 in VN."}, "notes": ["The spectrum is that of independent particles, without local fields or spin–orbit coupling. The free electrons' damping isn't calculated, but taken as 0.1 eV. The transitions between bands are smeared by 0.1 eV, and their lifetimes, which would smooth peaks and dips, are left out.", "A reflectance is a flat surface's at normal incidence, and the colour is that of its mirror reflection in daylight. They and ε are means over polarisations. The film is free-standing and has that mean ε, and the sunlight is AM1.5G. The sphere is far smaller than the wavelength, and a value for a range is a mean over photon energy.", "These are the figures of the magnetic order that is given, and can change much with that order. The plasma energy and colour can be far off if the moments are false.", "The lowest plasmon is taken as the first energy at which ε₁ rises through zero with an ε₂ under 2, or under 5 if that zero is sharp."], "caution": "The crystal's structure or ground state is in some doubt; see the notes after the results.", "values": {"unscreened_plasma_energy_of_free_electrons_eV": 4.68, "least_unscreened_plasma_energy_over_polarisations_eV": 3.63, "polarisation_of_plasmon_and_onset": "along c", "lowest_plasmon_eV": null, "interband_onset_eV": null, "reflectance_percent": {"450 nm": 65, "550 nm": 64, "633 nm": 64, "650 nm": 64}, "permittivity_at_633_nm": {"ε1": -0.96, "ε2": 37}, "interband_ε2": {"0.5 eV": 103, "0.75 eV": 55, "1 eV": 39, "1.25 eV": 37, "1.5 eV": 44, "2 eV": 36, "3 eV": 24, "5 eV": 7.6}, "plasmonic_quality_−ε1/ε2_at_633_nm": 0.03, "colour_CIELAB": {"L*": 84, "a*": -1, "b*": -1, "C*": 2}, "sunlight_absorbed_by_an_opaque_piece_percent": 34, "daylight_through_a_10_nm_film_percent": 10, "width_of_hyperbolic_range_eV": 0.0, "absorption_of_a_small_sphere_in_water_um2_per_um3": {"400 to 700 nm": 8.1, "700 to 1350 nm": 3.3}, "mean_interband_ε2_from_800_to_2500_nm": 49}, "structure": {"cell": {"a": 3.908, "b": 11.898, "c": 3.942}, "sites": [["Nb", "2a", 0, 0, 0], ["Rh", "2c", 0.5, 0, 0.5], ["Pt", "4i", 0, 0.3416, 0], ["Pt", "4j", 0, 0.1638, 0.5]], "relaxed_in": "r²SCAN", "starting_structure": "a guess, made by putting other elements into another crystal's structure, and relaxing or resizing it with learned potentials"}, "ground_state": {"method": "r²SCAN", "program": "dft", "energy_above_hull_meV_per_atom": 0, "magnetic_order": "ferromagnetic", "kind_of_order_is_decided_in_this_method": false}, "notes_on_the_results": {"notes": ["The DFT code found the electrons' ground state again for the spectrum, with its own PAW datasets, at the structure that an earlier build had relaxed. Its warning of lost_moment is only that some moments ended smaller than they began. We checked that they keep the ground state's order, and roughly its sizes. The spectrum's ε₁ includes, at each photon energy, the part from the empty bands above those that are summed, and from the atoms' cores where their datasets allow that.", "The free electrons' plasma energy is 4.68 eV (5.1 along a, 3.6 along b and 5.1 along c). The plasmon is given for light polarised along c, where the crystal conducts best. That polarisation's ε₁ first rises through zero at 1.20 eV, but with an ε₂ of 35 that is too damped to count as a plasmon. That polarisation has no plasmon up to 24 eV.", "Up to 8 eV, the mean ε₂ of the transitions between bands has a local peak of 45 at 1.6 eV. For light polarised along c, the ε₂ of the transitions between bands is already over 1 at 0.3 eV, the lowest energy that is looked at, so no onset is given.", "At 633 nm, by axis, ε is −0.35 + 35i along a, −5.7 + 40i along b and 3.1 + 36i along c. Depending on the polarisation, it reflects 63% along a, 67% along b and 61% along c, a contrast of 5 points by the unrounded values.", "The absorption of a small sphere of it in water has no strong, clear peak between 0.5 and 5 eV, but rises to 66 μm² per μm³ by 5 eV. The sphere's plasmon needs ε₁ near −3.5 and a small ε₂.", "From 1.74 eV to 2.31 eV, ε₁ is negative for one polarisation and positive for another, and that is the widest of several such stretches. But to count as hyperbolic it has to be larger in size than ε₂ in both, and no such range is 0.05 eV wide. Within that stretch it comes nearest at 2.07 eV, where ε is 3.2 + 34i along a, −3.2 + 37i along b and 1.9 + 37i along c.", "The remaining notes are on the crystal's structure and ground state.", "The magnetic order is undecided, since the lowest states are too close to rank with confidence. DFT often gives a metal weak moments that the real one lacks, so this one's may not be real.", "The moments vanish in a run with spin–orbit coupling, so the magnetic order that is given may exist only without it."]}, "run_times": {"this_property": ["r²SCAN single point with independent-particle optics (6 atoms, 972 k-points, 60 empty bands, k·p interpolation between the k-points, spin-polarised): 56 s on 16 vCPUs (Intel Xeon)."]}}